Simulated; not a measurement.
{"formula": "Ba4LaMn3O12", "space_group": "R-3m", "property": "Bader charges", "method": {"name": "r²SCAN+U (U = 1.7 eV on Mn), with Bader's analysis of the density", "program": "our DFT code", "known_error": "In our tests on over 100 crystals, our DFT code's and VASP's mean charges of an element differed by 0.01 e in the median, and by about 0.3 e at most, in perchlorates, where our DFT code's match a calculation with all the electrons."}, "notes": ["A Bader charge is not an oxidation state: in a salt it's usually smaller, and in an alloy it also counts how the atoms share the space.", "Our own script averages the atoms' charges, and gives any maximum of the density on a bond between two like atoms of a non-metal or metalloid to those atoms.", "Electrons between the atoms, as in an electride, count as an atom's unless the density has a maximum there.", "The remaining notes are on the crystal's structure and ground state.", "r²SCAN+U can choose the wrong magnetic order, or give one to a crystal that really has none."], "caution": "The crystal's structure or ground state is in some doubt; see the notes after the results.", "values": {"mean_charges_e": {"Ba": 1.61, "La": 2.11, "Mn": 1.97, "O": -1.21}, "mean_basin_volumes_Å3": {"Ba": 23.2, "La": 17.6, "Mn": 6.6, "O": 13.5}}, "structure": {"cell": {"a": 5.828, "c": 29.748}, "sites": [["Ba", "6c", 0, 0, 0.131], ["Ba", "6c", 0, 0, 0.2737], ["La", "3a", 0, 0, 0], ["Mn", "3b", 0, 0, 0.5], ["Mn", "6c", 0, 0, 0.4137], ["O", "18h", 0.146, 0.854, 0.4598], ["O", "18h", 0.1553, 0.8447, 0.6166]], "relaxed_in": "r²SCAN+U (U = 1.7 eV on Mn)", "starting_structure": "a guess, made by putting other elements into another crystal's structure, and relaxing or resizing it with learned potentials"}, "ground_state": {"method": "r²SCAN+U", "program": "our DFT code", "energy_above_hull_meV_per_atom": 45, "magnetic_order": "ferromagnetic", "kind_of_order_is_decided_in_this_method": false}, "notes_on_the_results": {"notes": ["The remaining notes are on the crystal's structure and ground state.", "The magnetic order is undecided, since the lowest states are too close to rank with confidence.", "The ground state's Fermi level lies about 0.2 eV below a gap of about 2.7 eV, with 1 hole between them for every 20 atoms. A functional without exact exchange, or a high symmetry, can spread out a carrier that the real crystal traps.", "The crystal comes out as a metal with its U, which suits insulators: a U favours moments, and an order of charges or orbitals that would open a gap can be missed."]}, "run_times": {"this_property": ["Our DFT code, r²SCAN+U single point with Bader charges (20 atoms, 392 k-points, spin-polarised): 55 s on 16 vCPUs (AMD EPYC)."]}}